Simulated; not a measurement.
{"formula": "La2Ru3Ga5", "space_group": "Ibam", "property": "Mössbauer parameters", "of": {"nucleus": "99Ru"}, "method": {"name": "r²SCAN", "program": "dft", "known_error": "In our tests its isomer shifts missed 11 measured ones by 0.06 mm/s on average, of a range of 1.9."}, "notes": ["The parameters are for atoms at rest. Velocities are for the γ ray of 89.4 keV. The coupling is eQVzz, for the excited level's tabulated quadrupole moment Q of +231 mb (Stone, IAEA, INDC(NDS)-0833, 2021). A site's number counts its element's sites in the structure's order.", "The hyperfine field rests on the calculated magnetic order, leaves out its orbital and dipolar parts, which can be as large, and isn't given as a value. In our tests on two oxides, with parallel spins, it was 0.9 and 2.9 times the measured one.", "The isomer shift is against Ru metal, from the density at the nucleus by a straight line that is fitted to the measured shifts of 11 sites. Four of those are complex ions, which we calculated in salts of our own choice. We haven't compared this nucleus's calculated couplings with measured ones.", "The gradients are those of the magnetic state, whose order, uneven filling of the orbitals or slight distortion can give a site a gradient or an asymmetry that the structure's symmetry forbids.", "Where the asymmetry is near 1, the signs and Vzz's axis say little.", "The remaining notes are on the crystal's structure and ground state.", "r²SCAN can give a metal moments that are too large, or that the real one lacks, and can choose the wrong order."], "caution": "The crystal's structure or ground state is in some doubt; see the notes after the results.", "structure": {"cell": {"a": 10.035, "b": 12.934, "c": 5.827}, "sites": [["La", "8j", 0.2253, 0.3598, 0], ["Ru", "4a", 0, 0, 0.25], ["Ru", "8j", 0.0827, 0.649, 0], ["Ga", "4b", 0.5, 0, 0.25], ["Ga", "8g", 0, 0.2033, 0.25], ["Ga", "8j", 0.1768, 0.0877, 0]], "relaxed_in": "r²SCAN", "starting_structure": "a calculated one from the Alexandria database"}, "values": {"sites": {"Ru1": {"isomer_shift_mm_per_s": -0.38, "quadrupole_coupling_mm_per_s": -0.02, "Vzz_1e21_V_per_m2": -0.29, "asymmetry": 0.82, "Vzz_axis": "along b (towards a neighbouring Ga)", "contact_hyperfine_field_T": null}, "Ru2": {"isomer_shift_mm_per_s": -0.39, "quadrupole_coupling_mm_per_s": -0.36, "Vzz_1e21_V_per_m2": -4.62, "asymmetry": 0.86, "Vzz_axis": "at 33° to its shortest bond (to Ga)", "contact_hyperfine_field_T": null}}, "mean_isomer_shift_mm_per_s": -0.38}, "ground_state": {"method": "r²SCAN", "program": "dft", "energy_above_hull_meV_per_atom": 33, "magnetic_order": "ferromagnetic", "kind_of_order_is_decided_in_this_method": false}, "notes_on_the_results": {"notes": ["At Ru1 the calculation gives a contact hyperfine field of −10.6 T, counted as positive along the crystal's net spin moment.", "At Ru2 the calculation gives a contact hyperfine field of +0.2 T, counted as positive along the crystal's net spin moment.", "By Löwdin's projections, Ru1's d orbitals hold 7.36 electrons, and dxy + dx²−y² − (dxz + dyz)/2 − dz² is −0.01, with z along the axis of Vzz; Ru2's d orbitals hold 7.51 electrons, and dxy + dx²−y² − (dxz + dyz)/2 − dz² is +0.07, with z along the axis of Vzz. These counts move charge from anions to cations, so they compare only between sites with like neighbours, and to about 0.03 electron. A positive imbalance makes Vzz more positive, but uneven p orbitals, which aren't counted, often outweigh it.", "The remaining notes are on the crystal's structure and ground state.", "The magnetic order is undecided, since the lowest states are too close to rank with confidence.", "The ground state leaves out spin–orbit coupling, which is strong on Ru, and can change or remove the moments, and with them the order and any gap."]}, "run_times": {"this_property": ["r²SCAN single point with electric field gradients, 2 runs (20 atoms, spin-polarised): 57 s (288 k-points) and 76 s (540 k-points) on 16 vCPUs.", "r²SCAN single point (20 atoms, 320 k-points, spin-polarised): 2.2 min on 16 vCPUs (Intel Xeon).", "Together these used 71 vCPU-minutes."]}}